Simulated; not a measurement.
{"formula": "Sn(PF6)F", "space_group": "P1", "property": "point defect", "of": {"defect": "La on Sn's site", "site": ["Sn", "1a", 0.3491, 0.6933, 0.597]}, "method": {"name": "r²SCAN+rVV10 supercell at one k-point, searched from several starting structures in PBEsol, corrected for its size, and set against HSE06's band edges", "program": "VASP 6.6.1, with our DFT code for the band edges and the permittivity, and pydefect 0.10.1 for the correction"}, "notes": ["Charges from +1 to −1 were calculated, in a supercell of 90 atoms whose images lie 10.4 Å apart. There, at one mean-value k-point, away from Γ, VASP relaxed twelve defect structures with PBEsol, and then, with r²SCAN+rVV10, the best at each charge that the defect held. A relaxation stops, often at its first step in the second functional, once it is predicted to gain under 4 meV more in the first or 8 meV in the second, and that gain is counted. One that runs out of steps may have up to 50 meV left. The size correction (after Kumagai and Oba) uses a static permittivity of 10.9 to 17.9 by axis. Of two sites it is on the one that is lowest at a charge of +1, by 0.05 eV in PBEsol. Its other charges were started only there, and on another site its levels may differ.", "This La has its usual valence at a charge of +1, so at −1 the last electrons may be trapped on the host's atoms beside it. Only the nearest neighbours are listed, so longer bonds may be left out.", "The remaining notes are on the crystal's structure and ground state.", "The gap of a halide in r²SCAN+rVV10 is typically 25 to 35% too narrow, by our tests."], "caution": "Some of these results are doubtful; see the notes after them.", "values": {"stable_charges": null, "transition_levels": null, "formation_energy_with_fermi_level_at_valence_band_top_eV": null, "formation_energy_with_fermi_level_in_mid_gap_eV": null}, "structure": {"cell": {"a": 4.697, "b": 6.998, "c": 7.218, "alpha": 105.32, "beta": 103.42, "gamma": 90.5}, "sites": [["Sn", "1a", 0, 0, 0], ["Sn", "1a", 0.3491, 0.6933, 0.597], ["P", "1a", 0.5954, 0.5394, 0.0864], ["P", "1a", 0.887, 0.158, 0.5167], ["F", "1a", 0.0279, 0.9495, 0.4279], ["F", "1a", 0.0847, 0.1621, 0.7375], ["F", "1a", 0.1533, 0.2774, 0.4795], ["F", "1a", 0.3365, 0.4197, 0.1269], ["F", "1a", 0.3923, 0.5331, 0.8649], ["F", "1a", 0.4656, 0.7466, 0.1751], ["F", "1a", 0.5396, 0.9243, 0.868], ["F", "1a", 0.627, 0.0338, 0.5547], ["F", "1a", 0.6955, 0.1438, 0.2962], ["F", "1a", 0.7233, 0.3342, 0.9894], ["F", "1a", 0.7583, 0.3624, 0.6064], ["F", "1a", 0.8007, 0.5497, 0.301], ["F", "1a", 0.8573, 0.6612, 0.0399], ["F", "1a", 0.986, 0.7701, 0.7274]], "relaxed_in": "r²SCAN+rVV10", "starting_structure": "a guess, made by putting other elements into another crystal's structure, and relaxing or resizing it with learned potentials"}, "ground_state": {"method": "r²SCAN+rVV10", "program": "our DFT code", "energy_above_hull_meV_per_atom": 0, "magnetic_order": "none"}, "notes_on_the_results": {"notes": ["The band edges are HSE06's, by our DFT code, 6.2 eV apart. Aligned by the mean electrostatic potential, HSE06's valence-band top lies 0.47 eV below r²SCAN+rVV10's, and its conduction-band bottom 0.40 eV above r²SCAN+rVV10's, whose gap is 5.38 eV with the supercell's settings. These values leave out spin–orbit coupling, which narrows the ground state's gap by 0.05 eV. Unless it is said below, a deep level stays put while those edges move, so its depth changes by that edge's shift.", "The defect's levels aren't settled, since at a charge of −1 a run didn't finish or didn't settle.", "The study goes on without counting those runs of the defect, so none of the numbers below is settled. As the Fermi level rises through the gap, the defect's charge goes from +1 to −1. (+1/−1) lies 4.18 eV above the valence-band top and 2.06 eV below the conduction-band bottom. It takes more than one electron at once (negative U), and there the charge 0 lies 1.14 eV higher. A missing state could only deepen the donor level.", "At a charge of +1, it has 10 F at 2.33 to 2.79 Å, where Sn had 6 F at 2.14 to 2.91 Å, and lies 0.4 Å off the site. At a charge of −1, it has 3 F at 2.14 to 2.45 Å, where Sn had 3 F at 2.14 to 2.45 Å (of which 1 F is now 2.66 Å away), and lies 0.4 Å off the site, and one F atom has moved 1.1 Å towards the defect's site.", "Formation energy, not settled: 0.46 eV with the Fermi level in mid-gap (−2.66 eV at the valence-band top and −0.54 eV at the conduction-band bottom), under the conditions of growth that favour the defect most, with chemical potentials, counted from the elements at 0 K, of −8.06 eV for La and −0.92 eV for Sn, in equilibrium with elemental P, solid PF₅ from the Materials Project and solid LaF₃ from the Materials Project. Where the energy is below zero, the defect would form until it had moved the Fermi level.", "At a charge of −1 at least one starting structure didn't settle, or rearranged the whole cell, and is left out. Where La has a partly filled d or f shell, its levels are less sure, since r²SCAN misplaces such a shell. At a charge of −1 the extra electrons spread widely from each of the search's usual starting structures that settled in PBEsol, whose conduction band lies too low. So four distorted starting structures were relaxed again at a k-point where that band lies 0.34 eV higher. The lowest structure that kept those electrons localised was relaxed in r²SCAN+rVV10 at the usual k-point, and kept them there too."], "on_the_method": {"known_error": "Twenty donors' levels were 0.15 eV from measured ones on average, but the seven deeper than 0.1 eV were 0.4 off and the worst 1.4; formation energies were 0.5 eV off for Schottky and Frenkel pairs, nearly all in halides, and a like calculation of neutral oxygen vacancies was 0.8 eV off."}}, "run_times": {"this_property": ["Our DFT code, r²SCAN single point (18 atoms, 45 k-points): 16 s on 4 vCPUs (AMD EPYC).", "Our DFT code, r²SCAN single point (18 atoms, 200 k-points): 14 s on 16 vCPUs (AMD EPYC).", "Our DFT code, r²SCAN single point with band energies, 3 runs (18 atoms, 45 k-points): from 6 s (bands at 30 k-points) to 20 s (bands at 170 k-points) on 16 vCPUs, summing to 37 s.", "Our DFT code, HSE06 single point with band energies (18 atoms, 36 k-points, bands at 2 k-points): 2.1 min on 16 vCPUs (Intel Xeon).", "Our DFT code, r²SCAN single point with band energies (18 atoms, 96 k-points, bands at 4 k-points): 6 s on 16 vCPUs (AMD EPYC).", "Our DFT code, r²SCAN DFPT Γ-point phonons, permittivity and Born charges with their ground state (18 atoms, 45 k-points, further k-points of its own for the field's response): 96 s on 16 vCPUs (Intel Xeon).", "pydefect, finite-size charge corrections, 9 runs: 2 to 4 s each on 4 vCPUs, summing to 24 s.", "Its runs, timed or not, include those on the perfect crystal, and any on an element, but not those behind its hull of competing phases."]}}